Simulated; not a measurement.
{"formula": "CdIn2Se4", "space_group": "I-42m", "property": "band gap's change with temperature", "method": {"name": "the non-adiabatic theory of Allen, Heine and Cardona, with r²SCAN's electrons and harmonic phonons from displaced atoms in a supercell, and a learned potential's thermal expansion", "program": "VASP 6.6.1, with our DFT code for the Born charges, the electronic permittivity and the expansion's effect on the gap; UPET 0.3.1 for the learned potentials; phonopy 4.13.0 to test the phonons; and our own scripts for the force constants, the longest polar waves, Fröhlich's estimate and the expansion", "known_error": "In our tests on tetrahedral group IV, III–V and II–VI semiconductors, 12 slopes near 300 K were typically 12% off measurement, mostly too gentle, and 15 zero-point shifts 40% off (most against the values in Miglio et al., arXiv:2011.12765), mostly too large in size, but other crystals may err far more: in LiH the method missed nearly all of the gap's measured fall from 0 to 300 K."}, "notes": ["Each shift, and each change of the cell, is from the static crystal, whose atoms are at rest. A band edge's shift is positive upward in energy. The edges' wave vectors are the ground state's, and a real or warm crystal may order its valleys otherwise. Excitons, spin–orbit coupling and the phonons' anharmonicity are left out.", "The thermal expansion is by the quasi-harmonic approximation to first order, in the learned potential PET-OMAD, on a structure that the potential relaxed and DFT didn't. Its strains are put on the cell that is given, and DFT gives their effect on the gap.", "Such potentials' expansions are typically 10 to 20% off measurement, and sometimes far more, and they often err on which axis expands more.", "The phonons were calculated in one supercell, of 56 atoms and with one wave vector for its electrons, and interpolated to a mesh of 18×18×18, with a correction for longer polar waves.", "The interpolation has the atoms' dipoles but not their quadrupoles, which overstates the piezoelectric coupling to sound, and can steepen the gap's fall by a few hundredths of a meV/K.", "The vibrations are calculated without rVV10, in the cell that was relaxed with it.", "Fröhlich's binding, αħω, is what the field of the polar phonons alone would give a carrier at its band edge, and is only for comparison. Its mass is the square of the mean of √m over directions and over the edge's bands, a polar phonon's energy from the edge.", "The gap at 300 K is the ground state's gap plus the shift, so it has that gap's error.", "The remaining notes are on the crystal's structure and ground state.", "The gap in r²SCAN+rVV10 is typically 20 to 30% too narrow, by our tests."], "values": {"slope_at_300_K_meV_per_K": -0.5, "zero_point_shift_meV": -62, "shift_at_300_K_meV": -178, "change_from_0_to_300_K_meV": -116, "band_gap_at_300_K_in_r²SCAN+rVV10_eV": 1.02, "by_vibrations_at_a_fixed_lattice": {"slope_at_300_K_meV_per_K": -0.49, "zero_point_shift_meV": -61, "shift_at_300_K_meV": -176}, "by_thermal_expansion": {"slope_at_300_K_meV_per_K": -0.01, "zero_point_shift_meV": -1, "shift_at_300_K_meV": -3}, "valence_edge_at_a_fixed_lattice": {"at": "Γ", "slope_at_300_K_meV_per_K": 0.25, "zero_point_shift_meV": 34, "shift_at_300_K_meV": 92}, "conduction_edge_at_a_fixed_lattice": {"at": "Γ", "slope_at_300_K_meV_per_K": -0.24, "zero_point_shift_meV": -27, "shift_at_300_K_meV": -84}, "frohlich_coupling": {"hole": 0.98, "electron": 0.46}, "frohlich_binding_meV": {"hole": 23, "electron": 11}, "frohlich_mass_m_e": {"hole": 0.62, "electron": 0.14}, "mean_electronic_permittivity": 6.8, "mean_static_permittivity": 10.3, "mean_polar_phonon_meV": 23, "mean_phonon_meV": 16, "rms_displacement_along_one_axis_pm": {"Se": {"0 K": 4.6, "300 K": 11.7}, "Cd": {"0 K": 4.7, "300 K": 13.6}, "In": {"0 K": 4.2, "300 K": 11.8}}, "volume_change_in_a_learned_potential_percent": {"0 K": 0.37, "300 K": 1.16}, "axes_change_at_300_K_in_a_learned_potential_percent": {"a": 0.23, "c": 0.7}}, "measured": ["Measured on CdIn2Se4 (α, P-42m): band gap 1.61 eV (83 K, indirect, photoconductivity).", "Measured on CdIn2Se4 (α, P-42m): band gap 1.55 eV (indirect, photoconductivity).", "Measured on CdIn2Se4 (pseudocubic, P-42m): band gap 1.61 eV (300 K, indirect, optical)."], "structure": {"cell": {"a": 5.789, "c": 11.852}, "sites": [["Cd", "2a", 0, 0, 0], ["In", "4d", 0, 0.5, 0.25], ["Se", "8i", 0.2226, 0.2226, 0.3845]], "relaxed_in": "r²SCAN+rVV10", "starting_structure": "a calculated one from the Materials Project"}, "ground_state": {"method": "r²SCAN+rVV10", "program": "our DFT code", "energy_above_hull_meV_per_atom": 0, "band_gap_eV": 1.2, "magnetic_order": "none"}, "notes_on_the_results": {"notes": ["A second learned potential, PET-MAD, gives its own expansion, likewise of a structure that it relaxed, which moves the gap by −2 meV at 0 K and −5 meV at 300 K, with a slope of −0.018 meV/K.", "Halving that mesh moves the shifts at 0 and 300 K by 10 and 0 meV, and the slope by 0.04 meV/K.", "In VASP's runs for the vibrations, the gap between the wave vectors of the ground state's edges is 1.24 eV before any shift."]}, "run_times": {"this_property": ["Our DFT code, r²SCAN single point (7 atoms, 147 k-points): 8 s on 4 vCPUs (AMD EPYC).", "Our DFT code, r²SCAN DFPT permittivity and Born charges with their ground state (7 atoms, 147 k-points, further k-points of its own for the field's response): 3.1 min on 4 vCPUs (Intel Xeon Platinum 8259CL).", "The learned potential PET-OMAD, relaxation, and quasi-harmonic phonons in supercells (7-atom unit cell): 2.3 min on 4 vCPUs (AMD EPYC).", "Our DFT code, r²SCAN+rVV10 single point, 7 runs (7 atoms, 200 k-points): 9 to 18 s each on 4 vCPUs (Intel Xeon), summing to 88 s.", "Our DFT code, r²SCAN+rVV10 single point with band energies, 7 runs (7 atoms, 75 k-points, bands at 37 k-points): 10 to 17 s each on 4 vCPUs (Intel Xeon), summing to 86 s.", "The learned potential PET-MAD, relaxation, and quasi-harmonic phonons in supercells (7-atom unit cell): 3.1 min on 4 vCPUs (AMD EPYC)."]}}